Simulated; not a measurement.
{"material": "amorphous La₅₄Hf₄₆ oxynitride with 33% N", "family": "amorphous high-κ oxides", "design": {"base": "La", "second": "Hf", "second_percent": 46, "third": null, "third_percent": 0, "fourth": null, "fourth_percent": 0, "nitrogen": 33}, "nominal_atomic_percent": {"Hf": 18.51, "La": 21.73, "N": 19.72, "O": 40.04}, "method": "One cell of this glass, which learned potentials quenched from the melt and DFT then relaxed. One cell's values scatter about the glass's. Springs kept the hot anions from pairing. So fast a quench leaves more disorder than a real glass has, and the composition may really crystallise or unmix. VASP then calculated the cells in r²SCAN+rVV10 at one k-point, without spin. A learned potential proposes how the ions follow a strain or a field, and directions in which it slides are pinned. That can leave one cell's modulus a fifth too high. The moduli are Voigt's averages, an upper bound. Neighbours are counted within 1.32 times the cation's usual distance to its three nearest anions, and their means are over the cations. The mean bond length averages each kind of bond's median. The formation energy is from the elements' crystals and molecules, with no correction. The electrons' responses are plain r²SCAN's. The spectrum is of independent electrons on a finer mesh, with the empty bands raised by HSE06's shift. Tauc's line is fitted where α is 30,000 to 200,000 per cm, and no gap is given where it ends well below the cells' lowest transitions. The index is at 633 nm, from ε∞ in a finite field, with that spectrum's dispersion.", "check_against_measurements": {"summary": "Against measurements on dense films and bulk glasses of oxides and oxynitrides, this method's mean error, and its root-mean-square error in a change, were: density 1% low and 5% (45 cases); Young's modulus 18% low and 21% (29 cases); index 1% high and 3% (34 cases); dielectric constant κ 3% low and 37% (76 cases); Tauc gap 13% low and 23% (31 cases, and 1 with no value). Over amorphous materials of all sorts, they were 1% high and 2% for 50 bond lengths, and 1% high and 13% for 53 coordination numbers. No formation energy or thermal conductivity was compared.", "properties": {"density": {"bar": "met", "least_change_taken_as_resolved": "12%"}, "Young's modulus": {"bar": "missed, with an error in a change of 21% (23% among films), against a bar of 11% and 64% for predicting no change", "least_change_taken_as_resolved": "26%"}, "refractive index": {"bar": "missed, with an error in a change of 4.1% among films, against a bar of 3.5% and 19% for predicting no change", "least_change_taken_as_resolved": "7%"}, "dielectric constant κ": {"bar": "missed, with an error in a change of 37% (45% among films), against a bar of 15% and 90% for predicting no change", "least_change_taken_as_resolved": "57%"}, "Tauc gap": {"bar": "missed, with an error in a change of 23%, against a bar of 9% and 39% for predicting no change", "least_change_taken_as_resolved": "26%"}, "mean bond length": {"bar": "missed, with an error in a change of 2.7% among films, against a bar of 2% and 22% for predicting no change", "least_change_taken_as_resolved": "4%"}, "mean coordination number": {"bar": "missed, with an error in a change of 13% (15% among films), against a bar of 10% and 69% for predicting no change", "least_change_taken_as_resolved": "17%"}}}, "known_limit": "In the comparison with measurements, five of nine films with much La or Zr had a calculated κ of 1.6 to 1.8 times the measured one, though two of LaLuO₃ had a third too little. So a rise in κ that comes from adding either may not be real.", "atoms_in_the_cell": {"Hf": 19, "La": 22, "N": 20, "O": 41}, "density_g_per_cm3": 7.705, "youngs_modulus_gpa": 101.663, "mean_coordination": 6.024, "mean_bond_length_angstrom": 2.352, "formation_energy_ev_per_atom": -3.008, "bulk_modulus_gpa": 94.107, "shear_modulus_gpa": 38.51, "failures": [], "structure_from_the_learned_potential": {"cubic_cell_side_angstrom": 11.681, "positions_angstrom": {"Hf": [[7.386, 10.709, 4.293], [2.316, 1.408, 1.889], [5.984, 3.495, 8.471], [10.165, 5.458, 1.354], [11.461, 0.371, 7.674], [10.454, 5.484, 4.312], [3.795, 5.755, 9.106], [8.24, 7.63, 4.75], [4.394, 4.496, 0.992], [1.806, 3.396, 8.918], [7.617, 5.108, 2.795], [6.506, 1.558, 1.506], [0.236, 6.819, 6.8], [7.063, 5.732, 10.68], [1.117, 3.531, 0.195], [8.703, 11.652, 11.497], [11.332, 3.513, 6.609], [1.725, 1.455, 5.232], [3.95, 7.407, 11.595]], "La": [[2.456, 9.863, 5.056], [2.218, 9.084, 8.845], [4.227, 1.416, 10.656], [4.779, 1.251, 4.282], [0.21, 6.318, 10.132], [10.722, 9.731, 5.113], [8.28, 2.569, 5.008], [9.8, 3.093, 9.902], [4.785, 11.55, 7.625], [8.476, 5.772, 7.458], [6.134, 9.556, 10.362], [8.092, 0.453, 7.813], [5.052, 7.36, 3.271], [5.071, 4.694, 5.545], [5.727, 8.043, 7.215], [9.11, 8.62, 1.51], [2.046, 4.751, 3.764], [4.136, 10.429, 1.504], [9.532, 8.92, 8.994], [10.352, 1.628, 2.587], [0.396, 11.478, 11.177], [1.208, 7.78, 2.025]], "N": [[7.711, 4.271, 9.387], [0.43, 1.727, 1.158], [5.401, 5.574, 7.757], [6.968, 5.918, 4.745], [8.796, 9.366, 3.708], [9.024, 6.649, 3.022], [11.516, 4.202, 8.515], [10.962, 4.371, 11.521], [0.518, 5.152, 5.626], [10.247, 7.218, 5.479], [3.888, 3.37, 8.755], [2.1, 4.849, 10.476], [9.768, 0.561, 9.886], [2.693, 3.45, 1.583], [8.064, 5.601, 0.756], [0.118, 5.593, 2.714], [2.366, 0.37, 3.599], [4.98, 5.567, 10.988], [9.295, 3.929, 3.093], [4.207, 7.789, 9.563]], "O": [[7.567, 7.354, 9.633], [3.646, 6.313, 4.698], [3.21, 2.954, 4.892], [0.941, 8.674, 6.542], [3.864, 9.464, 7.014], [1.142, 2.106, 7.238], [8.013, 7.935, 6.843], [6.824, 10.19, 8.27], [10.475, 6.847, 8.267], [6.525, 0.199, 5.803], [0.594, 9.261, 3.55], [10.847, 7.278, 0.659], [1.922, 6.596, 8.242], [6.501, 0.059, 11.68], [6.338, 11.389, 2.791], [9.992, 10.675, 7.366], [3.317, 6.328, 1.58], [5.616, 2.934, 0.334], [4.453, 1.136, 1.843], [6.596, 2.55, 3.323], [10.011, 1.884, 7.258], [3.439, 9.016, 3.099], [6.149, 1.498, 8.97], [0.091, 2.486, 4.626], [1.492, 2.117, 10.367], [9.563, 4.304, 5.943], [2.442, 8.718, 0.168], [1.08, 11.312, 8.928], [8.378, 9.675, 11.087], [3.379, 0.4, 6.014], [5.377, 8.46, 0.804], [8.974, 0.404, 4.426], [6.566, 3.065, 6.602], [5.487, 5.026, 2.545], [0.581, 11.509, 5.923], [8.476, 1.644, 1.006], [11.673, 8.821, 9.849], [2.577, 0.076, 0.384], [6.344, 8.905, 4.804], [10.134, 11.031, 1.045], [4.239, 10.957, 9.817]]}}, "structure_relaxed_by_dft": {"cubic_cell_side_angstrom": 11.675, "positions_angstrom": {"Hf": [[7.395, 10.735, 4.302], [2.336, 1.328, 1.877], [5.969, 3.468, 8.413], [10.148, 5.419, 1.41], [11.492, 0.365, 7.634], [10.451, 5.484, 4.352], [3.8, 5.727, 9.075], [8.218, 7.617, 4.728], [4.301, 4.489, 0.959], [1.82, 3.357, 8.954], [7.565, 5.03, 2.802], [6.517, 1.689, 1.465], [0.234, 6.857, 6.839], [7.037, 5.651, 10.718], [1.14, 3.484, 0.213], [8.647, 11.64, 11.518], [11.334, 3.521, 6.662], [1.768, 1.498, 5.257], [3.878, 7.369, 11.517]], "La": [[2.46, 9.89, 4.995], [2.258, 9.096, 8.838], [4.241, 1.355, 10.602], [4.826, 1.38, 4.303], [0.28, 6.391, 10.243], [10.71, 9.751, 5.109], [8.346, 2.556, 5.052], [9.756, 3.097, 10.036], [4.847, 11.483, 7.561], [8.538, 5.829, 7.567], [6.125, 9.455, 10.291], [8.132, 0.474, 7.865], [5.024, 7.334, 3.213], [5.066, 4.703, 5.512], [5.632, 7.959, 7.049], [9.212, 8.665, 1.527], [2.029, 4.775, 3.792], [4.406, 10.528, 1.618], [9.499, 8.98, 9.037], [10.368, 1.621, 2.555], [0.397, 11.347, 11.141], [1.223, 7.772, 2.002]], "N": [[7.696, 4.23, 9.374], [0.446, 1.654, 1.136], [5.395, 5.534, 7.731], [6.822, 5.991, 4.665], [8.781, 9.354, 3.72], [8.977, 6.617, 3.025], [11.497, 4.157, 8.58], [10.996, 4.371, 11.574], [0.509, 5.178, 5.681], [10.184, 7.212, 5.554], [3.89, 3.36, 8.753], [2.149, 4.798, 10.508], [9.701, 0.521, 9.897], [2.654, 3.42, 1.643], [8.051, 5.421, 0.772], [0.122, 5.625, 2.766], [2.438, 0.403, 3.63], [4.932, 5.581, 10.956], [9.329, 3.933, 3.155], [4.255, 7.793, 9.509]], "O": [[7.618, 7.258, 9.702], [3.649, 6.397, 4.725], [3.214, 2.999, 4.93], [0.934, 8.686, 6.498], [3.815, 9.458, 6.962], [1.165, 2.111, 7.253], [7.899, 7.888, 6.835], [6.889, 10.19, 8.257], [10.532, 6.911, 8.376], [6.556, 0.25, 5.773], [0.532, 9.286, 3.48], [10.832, 7.233, 0.683], [1.907, 6.626, 8.293], [6.447, 0.087, 0.049], [6.379, 11.518, 2.816], [10.016, 10.673, 7.341], [3.298, 6.318, 1.577], [5.582, 2.98, 0.254], [4.485, 1.254, 1.851], [6.675, 2.714, 3.267], [10.031, 1.857, 7.203], [3.386, 9.031, 2.988], [6.129, 1.479, 8.943], [0.153, 2.54, 4.623], [1.612, 2.054, 10.4], [9.557, 4.313, 6.0], [2.061, 8.191, 11.451], [1.124, 11.332, 8.9], [8.323, 9.652, 11.155], [3.437, 0.449, 6.0], [5.263, 8.49, 0.733], [9.024, 0.381, 4.424], [6.528, 3.036, 6.538], [5.441, 5.004, 2.474], [0.615, 11.514, 5.885], [8.485, 1.722, 0.925], [11.52, 9.097, 9.971], [2.644, 11.56, 0.473], [6.283, 8.974, 4.73], [10.103, 11.051, 1.061], [4.234, 10.885, 9.75]]}}, "run_times": ["melt and quench on the learned potential PET-MAD-S 1.6 (with VASP's single points, to correct its pressure), 6 runs (99 to 102 atoms): 5,441 to 11,297 s each on 4 vCPUs (AMD EPYC).", "r²SCAN+rVV10 relaxation in VASP, 6 runs (99 to 102 atoms): 1,081 to 3,230 s each on 16 vCPUs (AMD EPYC).", "r²SCAN response to a field in VASP, 4 runs (99 to 102 atoms): 2,163 to 5,743 s each on 16 vCPUs (AMD EPYC).", "r²SCAN+rVV10 force constants in VASP, 4 runs (99 to 102 atoms): 1,312 to 2,074 s each on 16 vCPUs (AMD EPYC, Intel Xeon).", "r²SCAN+rVV10 elastic constants in VASP, 6 runs (99 to 102 atoms): 1,622 to 4,719 s each on 16 vCPUs (AMD EPYC).", "HSE06 levels in VASP, 4 runs (99 to 102 atoms): 442 to 684 s each on 16 vCPUs (AMD EPYC).", "r²SCAN optical spectrum in VASP, 4 runs (99 to 102 atoms): 892 to 1,222 s each on 16 vCPUs (AMD EPYC)."]}